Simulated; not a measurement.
{"formula": "SrB2Cl8", "space_group": "C2/c", "property": "band gap", "method": {"name": "HSE06, without phonons or spin–orbit coupling, but for the values that name the coupling", "program": "dft"}, "notes": ["HSE06's band edges were sought on its k-mesh, at points where the ground state's bands lie at or near their edges, and where its own levels pointed to a narrower gap. So a place that symmetry doesn't fix is usually taken from those bands, and is only rough.", "Coordinates of k are in the reciprocal axes of the conventional cell."], "values": {"band_gap_eV": 7.0, "gap_type": "indirect", "valence_top_at": "zone-boundary point k = (0.5, 0.5, 0)", "conduction_bottom_at": "near k = (1, 0, −0.3)", "least_direct_gap_eV": 7.06, "least_direct_gap_at": "near k = (0.81, 0, −0.66)", "band_gap_with_spin_orbit_eV": 7.0}, "structure": {"cell": {"a": 15.571, "b": 8.928, "c": 9.802, "beta": 127.92}, "sites": [["Sr", "4e", 0, 0.0402, 0.25], ["B", "8f", 0.1031, 0.2621, 0.0643], ["Cl", "8f", 0.0455, 0.1918, 0.5762], ["Cl", "8f", 0.1109, 0.4417, -0.0077], ["Cl", "8f", 0.1505, 0.2677, 0.2923], ["Cl", "8f", 0.1857, 0.118, 0.0529]], "relaxed_in": "r²SCAN+rVV10", "starting_structure": "a calculated one from the Alexandria database"}, "ground_state": {"method": "r²SCAN+rVV10", "program": "dft", "energy_above_hull_meV_per_atom": 37, "band_gap_eV": 5.99, "magnetic_order": "none"}, "notes_on_the_results": {"notes": ["Spin–orbit coupling doesn't change the gap in r²SCAN on this structure, and so is taken not to change HSE06's."], "on_the_method": {"known_error": "In our tests on 19 halides to which it gave over 6 eV, HSE06 was 2 eV narrower than the measured gap on average."}}, "run_times": {"this_property": ["HSE06 single point with band energies (22 atoms, 16 k-points, bands at 7 k-points): 39 s on 16 vCPUs (Intel Xeon).", "r²SCAN single point (22 atoms, 24 k-points): 13 s on 4 vCPUs (Intel Xeon).", "r²SCAN single point (22 atoms, 72 k-points): 10 s on 16 vCPUs (Intel Xeon).", "r²SCAN single point with band energies, 3 runs (22 atoms, 24 k-points): from 21 s (bands at 67 k-points) to 23 s (bands at 51 k-points) on 16 vCPUs (Intel Xeon), summing to 65 s.", "r²SCAN+SOC single point with band energies (22 atoms, 24 k-points, with a search for the band edges over many further k-points): 50 s on 16 vCPUs (Intel Xeon).", "Together these used 45 vCPU-minutes.", "Of these, the runs added for a study of the band edges with spin–orbit coupling (methods run: r²SCAN, r²SCAN+SOC) used 34 vCPU-minutes.", "A calculation may also rest on runs that weren't added for it."]}}